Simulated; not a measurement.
{"formula": "Y4OsBr4", "space_group": "C2/c", "property": "spin–orbit splittings at the band edges", "method": {"name": "r²SCAN with spin–orbit coupling", "program": "dft", "known_error": "In our tests on 11 semiconductors with no atom heavier than tellurium, r²SCAN's split-off energies were typically 5% under the measured ones (in Carrier and Wei, arXiv:cond-mat/0403409), while its gaps are usually too narrow, and its spin splittings have had only one test against measurement (Sakano et al., arXiv:1205.3005)."}, "notes": ["The bands, and so the gap, were made self-consistent with spin–orbit coupling, with no atom moved.", "The crystal has an inversion, which with time reversal keeps every level twofold, so no band's spins are split.", "Coordinates of k are in the reciprocal axes of the conventional cell.", "The remaining notes are on the crystal's structure and ground state.", "With spin–orbit coupling a gap in r²SCAN+rVV10 is usually too narrow, so it needn't be nearer the real one than the gap without."], "caution": "The crystal's structure or ground state is in some doubt; see the notes after the results.", "values": {"r²SCAN_gap_without_the_coupling_eV": 0.91, "r²SCAN_gap_with_the_coupling_eV": 0.8, "valence_top_at": "zone-boundary point k = (1, 0, 0)", "conduction_bottom_at": "near k = (0.04, 0.54, 0.42)", "valence_spin_splitting_meV": 0, "valence_spin_splitting_coefficient_α_eV_Å": 0, "conduction_spin_splitting_meV": 0, "conduction_spin_splitting_coefficient_α_eV_Å": 0}, "structure": {"cell": {"a": 12.519, "b": 12.398, "c": 6.568, "beta": 90.88}, "sites": [["Y", "8f", 0.0764, 0.1763, 0.4899], ["Y", "8f", 0.1751, 0.0763, 0.0101], ["Os", "4e", 0, 0.9945, 0.25], ["Br", "8f", 0.1184, 0.3045, 0.0947], ["Br", "8f", 0.1933, 0.388, 0.5964]], "relaxed_in": "r²SCAN+rVV10", "starting_structure": "a calculated one from the Materials Project"}, "ground_state": {"method": "r²SCAN+rVV10", "program": "dft", "energy_above_hull_meV_per_atom": 0, "magnetic_order": "none"}, "notes_on_the_results": {"notes": ["Without the coupling, the valence edge at the zone-boundary point k = (1, 0, 0) has three levels within 679 meV. With it, the second pair of levels there lies 184 meV lower than the first, and the third 938 meV lower. The closest fit to one threefold level has a split-off energy of 525 meV. That doesn't count as a value, since levels so far apart may be unrelated, and fit by chance.", "Without the coupling, the conduction edge isn't a threefold level that lies clear of the other bands, so it gets no split-off energy.", "The remaining notes are on the crystal's structure and ground state.", "At its size, the gap in r²SCAN+rVV10 is typically 20 to 40% too narrow, by our tests, and can be under half the real one."]}, "run_times": {"this_property": ["r²SCAN single point (18 atoms, 24 k-points): 15 s on 4 vCPUs (AMD EPYC).", "r²SCAN single point (18 atoms, 72 k-points): 11 s on 16 vCPUs (AMD EPYC).", "r²SCAN single point with band energies, 3 runs (18 atoms, 48 k-points): from 13 s (bands at 39 k-points) to 17 s (bands at 84 k-points) on 16 vCPUs (AMD EPYC), summing to 44 s.", "r²SCAN+SOC single point with band energies (18 atoms, 30 k-points, with a search for the band edges over many further k-points): 32 s on 16 vCPUs (AMD EPYC).", "Together these used 24 vCPU-minutes."]}}